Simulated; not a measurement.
{"formula": "MgHgZn2S4", "space_group": "I-42m", "property": "relaxed structure and formation energy", "method": {"name": "r²SCAN", "program": "dft", "known_error": "On compounds other than oxides and halides in our tests, it missed measured formation enthalpies by 0.06 eV per atom and volumes by 1.6% on average. Its competing phases and elements may have used one too. Put on one zero, their energies agreed within 0.13 meV per atom in nine of ten, but about one magnetic run in fifty ended in another state."}, "notes": ["A learned potential took the relaxation's first steps, and DFT finished it. No distortion of lower symmetry was looked for, except any that an order of spins or orbitals brings, so the crystal may be unstable against one.", "The values with spin–orbit coupling rest on a further run, with no atom moved. All the others leave it out.", "The hull is built from a list of measured and predicted phases of these elements, in the same method. Most of those were relaxed by a learned potential and then loosely by DFT, which in a few left the potential's cell as it was.", "Our list of phases has no other structure of this formula, so none was compared.", "The gap in r²SCAN is typically 20 to 30% too narrow, by our tests."], "values": {"formation_energy_eV_per_atom": -0.939, "energy_above_hull_meV_per_atom": 31, "cohesive_energy_eV_per_atom": 3.06, "band_gap_eV": 2.06, "gap_is_direct": true, "least_direct_gap_eV": 2.06, "density_g_per_cm3": 4.61, "volume_Å3_per_atom": 21.78, "magnetic_order": "none", "formation_energy_with_spin_orbit_eV_per_atom": -0.944, "band_gap_with_spin_orbit_eV": 2.05, "least_direct_gap_with_spin_orbit_eV": 2.05, "dimensions_of_bonding": 3, "is_polar": false, "nearest_neighbours_Å": {"Zn–S": 2.35, "Mg–S": 2.44, "Hg–S": 2.55}, "neighbours": {"Mg": "4 S at 2.44 Å [MgS₄ tetrahedron, angles 102 to 114°]", "Hg": "4 S at 2.55 Å [HgS₄ tetrahedron]", "Zn": "4 S at 2.35 Å [ZnS₄ tetrahedron]", "S": "2 Zn at 2.35 Å, 1 Mg at 2.44 Å and 1 Hg at 2.55 Å"}, "shortest_distances_of_other_pairs_Å": {"Mg–Hg": 3.92, "Zn–Zn": 3.92, "Mg–Zn": 3.96, "Hg–Zn": 3.96}, "lowest_mixture_of_other_formulas": [{"formula": "ZnS", "space_group": "F-43m", "share_of_atoms": 0.5, "formation_energy_eV_per_atom": -0.982, "structure_is_from": "the Materials Project"}, {"formula": "HgS", "space_group": "P3_221", "share_of_atoms": 0.25, "formation_energy_eV_per_atom": -0.24, "structure_is_from": "the Materials Project"}, {"formula": "MgS", "space_group": "Fm-3m", "share_of_atoms": 0.25, "formation_energy_eV_per_atom": -1.677, "structure_is_from": "the Materials Project"}], "energy_above_that_mixture_meV_per_atom": 31}, "structure": {"cell": {"a": 5.544, "c": 11.337}, "sites": [["Mg", "2a", 0, 0, 0], ["Hg", "2b", 0, 0, 0.5], ["Zn", "4d", 0, 0.5, 0.25], ["S", "8i", 0.2406, 0.2406, 0.1358]], "relaxed_in": "r²SCAN", "before_relaxation": {"source": "a calculated one from the Alexandria database", "space_group": "I-42m", "cell": {"a": 5.598, "c": 11.44}, "sites": [["Mg", "2a", 0, 0, 0], ["Hg", "2b", 0, 0, 0.5], ["Zn", "4d", 0, 0.5, 0.25], ["S", "8i", 0.24, 0.24, 0.1356]]}}, "notes_on_the_results": {"notes": ["Through its 4 S, Mg shares corners with 4 Hg and 8 Zn. Through its 4 S, Hg shares corners with 4 Mg and 8 Zn. Through its 4 S, Zn shares corners with 4 Mg, 4 Hg and 4 Zn (Zn–S–Zn 113°).", "The formation energy is relative to hcp Mg, solid Hg, hcp Zn and orthorhombic S₈.", "No moments survive from a start with parallel spins.", "The band gap is direct, at Γ."]}, "run_times": {"relaxation_and_ground_state": ["The learned potential PET-MAD, first guess at the structure, which DFT may not use (8 atoms): 13 s on 4 vCPUs (Intel Xeon).", "r²SCAN single point, 3 runs (8 atoms): from 6 s (32 k-points) to 9 s (75 k-points, spin-polarised) on 4 vCPUs (AMD EPYC), summing to 23 s.", "r²SCAN relaxation (8 atoms, 75 k-points, 4 steps): 7 s on 4 vCPUs (AMD EPYC).", "r²SCAN single point with band energies, 2 runs (8 atoms, 75 k-points): 5 s (bands at 3 k-points) and 9 s (bands at 38 k-points) on 4 vCPUs (AMD EPYC).", "r²SCAN+SOC single point with band energies (8 atoms, 32 k-points, bands at 8 k-points): 13 s on 4 vCPUs (AMD EPYC).", "Together these used 4.7 vCPU-minutes."]}}